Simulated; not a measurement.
{"formula": "BaRhPdAs2", "space_group": "I-4m2", "property": "relaxed structure and formation energy", "method": {"name": "r²SCAN", "program": "dft", "known_error": "On compounds other than oxides and halides in our tests, it missed measured formation enthalpies by 0.06 eV per atom and volumes by 1.6% on average. Its competing phases and elements may have used any of our builds. Put on one zero, their energies agreed within 0.13 meV per atom in nine of ten, but about one magnetic run in fifty ended in another state."}, "notes": ["A learned potential took the relaxation's first steps, and DFT finished it. No distortion of lower symmetry was looked for, except any that an order of spins or orbitals brings, so the crystal may be unstable against one.", "The hull is built from a list of measured and predicted phases of these elements, in the same method. Most of those were relaxed by a learned potential and then loosely by DFT, which in a few left the potential's cell as it was.", "In our tests the cohesive energies of 22 transition metals missed by 0.4 eV per atom on average, and a compound carries its elements' errors in proportion.", "The states at the Fermi level are averaged over about 0.1 eV.", "Our list of phases has no other structure of this formula, so none was compared."], "structure": {"cell": {"a": 4.267, "c": 12.208}, "sites": [["Ba", "2a", 0, 0, 0], ["Rh", "2c", 0, 0.5, 0.25], ["Pd", "2d", 0, 0.5, 0.75], ["As", "4e", 0, 0, 0.3528]], "relaxed_in": "r²SCAN", "before_relaxation": {"source": "a calculated one from the Alexandria database", "space_group": "I-4m2", "cell": {"a": 4.307, "c": 12.128}, "sites": [["Ba", "2a", 0, 0, 0], ["Rh", "2c", 0, 0.5, 0.25], ["Pd", "2d", 0, 0.5, 0.75], ["As", "4e", 0, 0, 0.3552]]}}, "values": {"formation_energy_eV_per_atom": -0.834, "energy_above_hull_meV_per_atom": 61, "cohesive_energy_eV_per_atom": 4.3, "band_gap_eV": 0.0, "states_at_fermi_level_per_eV_per_atom": 0.75, "unenhanced_sommerfeld_coefficient_mJ_per_K2_per_mol_of_atoms": 1.78, "density_g_per_cm3": 7.42, "volume_Å3_per_atom": 22.23, "magnetic_order": "none", "dimensions_of_bonding": 3, "is_polar": false, "nearest_neighbours_Å": {"Pd–As": 2.48, "Rh–As": 2.48, "Ba–As": 3.51}, "neighbours": {"Ba": "8 As at 3.51 Å [BaAs₈ cube]", "Rh": "4 As at 2.48 Å and 4 Pd at 3.02 Å [RhAs₄ tetrahedron, angles 105 to 119°]", "Pd": "4 As at 2.48 Å and 4 Rh at 3.02 Å [PdAs₄ tetrahedron, angles 105 to 119°]", "As": "2 Rh at 2.48 Å, 2 Pd at 2.48 Å and 4 Ba at 3.51 Å"}, "shortest_distances_of_other_pairs_Å": {"Ba–Rh": 3.72, "Ba–Pd": 3.72}, "lowest_mixture_of_other_formulas": [{"formula": "BaPd2As2", "space_group": "I4/mmm", "share_of_atoms": 0.5, "formation_energy_eV_per_atom": -0.852, "structure_is_from": "the Materials Project"}, {"formula": "BaRh2As2", "space_group": "I4/mmm", "share_of_atoms": 0.5, "formation_energy_eV_per_atom": -0.937, "structure_is_from": "the Materials Project"}], "energy_above_that_mixture_meV_per_atom": 61}, "notes_on_the_results": {"notes": ["Through its 8 As, Ba shares faces with 4 Ba, edges with 4 Ba, 4 Rh and 4 Pd, and corners with 8 Rh and 8 Pd. Through its 4 As, Rh shares edges with 4 Ba and 4 Pd, and corners with 8 Ba and 4 Rh (Rh–As–Rh 119°). Through its 4 As, Pd shares edges with 4 Ba and 4 Rh, and corners with 8 Ba and 4 Pd (Pd–As–Pd 119°).", "The formation energy is relative to bcc Ba, fcc Rh, fcc Pd (ferromagnetic in r²SCAN, unlike the real metal; the moments lower that metal by about 10 meV per Pd atom) and black As (not its usual form).", "No lower state came from starting with parallel or opposed spins."]}, "run_times": {"relaxation_and_ground_state": ["The learned potential PET-MAD, first guess at the structure, which DFT may not use (5 atoms): 13 s on 4 vCPUs (Intel Xeon).", "r²SCAN single point, 9 runs: from 9 s (5 atoms, 256 k-points, light settings) to 27 s (10 atoms, 128 k-points, spin-polarised, light settings) on 4 vCPUs (AMD EPYC), summing to 2.4 min.", "r²SCAN single point (10 atoms, 144 k-points, spin-polarised, light settings): 9 s on 16 vCPUs (AMD EPYC).", "r²SCAN relaxation (5 atoms, 400 k-points, 5 steps): 21 s on 4 vCPUs (AMD EPYC).", "r²SCAN single point with band energies (5 atoms, 400 k-points, bands at 184 k-points): 34 s on 4 vCPUs (AMD EPYC).", "Together these used 17 vCPU-minutes."]}}